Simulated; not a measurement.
{"formula": "C2H9Cl2NNiO4", "space_group": "P2_1", "property": "magnetic ground state among collinear orders", "method": {"name": "r²SCAN+U+rVV10 (U = 2.4 eV on Ni)", "program": "dft", "known_error": "On oxides and halides with a U in our tests, it told rightly whether a magnet has a net moment or is an antiferromagnet in 158 of 184, missed measured ordered moments by 0.3 μB on average, and gave an order to 10 of 11 that really have none. Its competing phases and elements may have used any of our builds. Put on one zero, their energies agreed within 0.13 meV per atom in nine of ten, but about one magnetic run in fifty ended in another state."}, "notes": ["The moments are spins alone, and a site's is that within a sphere whose radius is about 0.4 of its atom's shortest bond.", "A label such as O2 counts that element's sites, in the structure's order.", "In our tests on oxides of divalent Mn or Ni, the gap in r²SCAN with a U was mostly too narrow, by up to 1.8 eV."], "caution": "Some of these results are doubtful; see the notes after them.", "values": {"magnetic_order": "ferromagnetic", "kind_of_order_is_decided_in_this_method": false, "net_moment_μB_per_formula_unit": 2.0, "magnetisation_T": 0.13, "site_moments_μB": {"Ni": 1.71, "O2": 0.03, "Cl2": 0.04}, "list_of_orders": [{"order": "spins opposed in none of the Ni–Ni pairs at 5.13 Å, none at 6.03 Å and all at 7.12 Å", "energy_meV_per_magnetic_atom": -0.3}, {"order": "spins opposed in none of the Ni–Ni pairs at 5.13 Å, all at 6.03 Å and none at 7.12 Å", "energy_meV_per_magnetic_atom": -0.2}, {"order": "spins opposed in none of the Ni–Ni pairs at 5.13 Å, all at 6.03 Å and all at 7.12 Å", "energy_meV_per_magnetic_atom": -0.2}, {"order": "spins opposed in all of the Ni–Ni pairs at 5.13 Å, none at 6.03 Å and none at 7.12 Å", "energy_meV_per_magnetic_atom": -0.2}, {"order": "parallel spins", "energy_meV_per_magnetic_atom": 0}]}, "structure": {"cell": {"a": 8.127, "b": 5.372, "c": 8.282, "beta": 90.51}, "sites": [["N", "2a", 0.1594, 0, 0.3622], ["H", "2a", 0.0751, 0.8752, 0.3153], ["H", "2a", 0.0978, 0.5261, 0.0325], ["H", "2a", 0.1217, 0.6845, 0.8746], ["H", "2a", 0.1298, 0.1749, 0.3211], ["H", "2a", 0.1452, 0.0004, 0.4855], ["H", "2a", 0.3479, 0.7323, 0.3417], ["H", "2a", 0.373, 0.8124, 0.7188], ["H", "2a", 0.4156, 1.0337, 0.3922], ["H", "2a", 0.4704, 0.9071, 0.8729], ["Ni", "2a", 0.2866, 0.2529, 0.8371], ["C", "2a", 0.3292, 0.9293, 0.3167], ["C", "2a", 0.3623, 0.9849, 0.1411], ["O", "2a", 0.1671, 0.5479, 0.938], ["O", "2a", 0.2547, 0.1048, 0.0639], ["O", "2a", 0.4304, 0.9563, 0.7646], ["O", "2a", 0.5032, 0.4129, 0.9178], ["Cl", "2a", 0.0374, 0.0185, 0.7503], ["Cl", "2a", 0.2716, 0.4719, 0.5897]], "relaxed_in": "r²SCAN+U+rVV10 (U = 2.4 eV on Ni)", "starting_structure": "a measured one from the Crystallography Open Database"}, "ground_state": {"method": "r²SCAN+U+rVV10", "program": "dft", "energy_above_hull_meV_per_atom": 66}, "notes_on_the_results": {"notes": ["By their coarse meshes of k-points, the list's energies can be several meV off.", "The lowest orders that were compared lie within 1 meV per magnetic atom of each other, so in this method the crystal would order only below about 10 K, if at all, unless other pairs of spins couple more strongly.", "The magnetic order is undecided, since the lowest states are too close to rank with confidence. One of them has opposed spins and no net moment, and the values are for another.", "No state is clearly lower than this one, of those found from ten collinear starts. The list's distances and energies, per Ni, are from rougher runs with fewer k-points, on the structure relaxed from parallel spins. With the full k-points, and relaxed only where that promised a gain, the best other state lies 0.2 meV per Ni lower. That is so slight that parallel spins are shown by convention. The gap depends on the order: in r²SCAN+U+rVV10 and on the same k-points, another state, with opposed spins and no net moment, has a gap that is 0.09 eV wider. In the rougher runs, an opposed order at −0.2 meV per Ni has a gap in r²SCAN+U+rVV10 that is 0.15 eV wider than parallel spins'. The list leaves out further states, from −0.1 up."]}}